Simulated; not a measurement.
{"formula": "Hg3ZrSe2Cl6", "space_group": "P2_1/c", "property": "spin–orbit splittings at the band edges", "method": {"name": "r²SCAN with spin–orbit coupling", "program": "dft", "known_error": "In our tests on 11 semiconductors with no atom heavier than tellurium, r²SCAN's split-off energies were typically 5% under the measured ones (in Carrier and Wei, arXiv:cond-mat/0403409), while its gaps are usually too narrow, and its spin splittings have had only one test against measurement (Sakano et al., arXiv:1205.3005)."}, "notes": ["The bands, and so the gap, were made self-consistent with spin–orbit coupling, with no atom moved.", "The crystal has an inversion, which with time reversal keeps every level twofold, so no band's spins are split.", "Coordinates of k are in the reciprocal axes of the conventional cell.", "The remaining notes are on the crystal's structure and ground state.", "The gap of a halide in r²SCAN+rVV10 is typically 25 to 35% too narrow, by our tests."], "values": {"r²SCAN_gap_without_the_coupling_eV": 3.09, "r²SCAN_gap_with_the_coupling_eV": 3.07, "valence_top_at": "near k = (0.08, 0, −0.5)", "conduction_bottom_at": "zone-boundary point k = (0.5, 0.5, −0.5)", "valence_spin_splitting_meV": 0, "valence_spin_splitting_coefficient_α_eV_Å": 0, "conduction_spin_splitting_meV": 0, "conduction_spin_splitting_coefficient_α_eV_Å": 0}, "structure": {"cell": {"a": 6.549, "b": 7.509, "c": 13.154, "beta": 92.37}, "sites": [["Hg", "2a", 0, 0, 0], ["Hg", "4e", 0.0039, 0.1984, 0.264], ["Zr", "2d", 0.5, 0, 0.5], ["Se", "4e", 0.1885, 0.5394, 0.6699], ["Cl", "4e", 0.1784, 0.6468, 0.9411], ["Cl", "4e", 0.3508, 0.0564, 0.6666], ["Cl", "4e", 0.3637, 0.2148, 0.9319]], "relaxed_in": "r²SCAN+rVV10", "starting_structure": "a measured one from the Crystallography Open Database"}, "ground_state": {"method": "r²SCAN+rVV10", "program": "dft", "energy_above_hull_meV_per_atom": 0, "magnetic_order": "none"}, "notes_on_the_results": {"notes": ["Without the coupling, neither edge is a threefold level that lies clear of the other bands, so no split-off energy is given."]}, "run_times": {"this_property": ["r²SCAN single point (24 atoms, 18 k-points): 27 s on 4 vCPUs (Intel Xeon Platinum 8488C).", "r²SCAN single point (24 atoms, 64 k-points): 23 s on 16 vCPUs (AMD EPYC).", "r²SCAN single point with band energies, 4 runs (24 atoms, 18 k-points): from 20 s (bands at 6 k-points) to 61 s (bands at 55 k-points) on 4 vCPUs, summing to 2.6 min.", "r²SCAN+SOC single point with band energies (24 atoms, 18 k-points, with a search for the band edges over many further k-points): 38 s on 16 vCPUs (AMD EPYC).", "Together these used 28 vCPU-minutes."]}}